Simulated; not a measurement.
{"title": "On HfF₄(-111), one Hf atom takes 4 OCH₃ in exchange for the surface's halide", "sort": "ligand exchange", "process": "A model of a step in thermal atomic layer etching. Materials and reagents are varied systematically, so this pair needn't be a known or workable etch.", "surface": "HfF₄(-111). The reacting atom is one of the top Hf atoms, chosen for its low coordination. It starts with 6 F as neighbours, of which 2 F are terminal.", "notation": "Each energy is that of its equation's right side less the left, so it's negative where energy is released. What isn't in square brackets is a gas.", "series": [{"series": "On fluorides and fluorinated surfaces, a metal atom takes 4 OCH₃ in exchange for the surface's halide", "what_changes": "the surface", "here": "HfF₄(-111)"}, {"series": "On surfaces of HfF₄, a metal atom takes 4 OCH₃ in exchange for the surface's halide", "what_changes": "the face or the site", "here": "HfF₄(-111)"}, {"series": "On HfF₄(-111), one Hf atom takes 4 of an anionic ligand in exchange for the surface's halide", "what_changes": "the ligand", "here": "OCH₃"}, {"series": "On HfF₄(-111), one Hf atom takes one OCH₃ after another", "what_changes": "their number", "here": 4}, {"series": "On fluorides and fluorinated surfaces, a metal atom takes as many OCH₃ as its valence", "what_changes": "the surface", "here": "HfF₄(-111)"}], "method": {"slab": "The slab was cut from the crystal, at r²SCAN+rVV10's lattice, as a stoichiometric and nonpolar one whose ending the learned potential PET-MAD chose. Both its sides were relaxed in r²SCAN+rVV10 before its lowest atoms were held. For this record DFT relaxed all but the 69 held atoms of the slab's 195 (Hf₃₉F₁₅₆), in a periodic cell of 12.51 by 15.25 Å at 111° (1.78 nm²) that is 35 Å high.", "dft": "Plane-wave PAW DFT in our DFT code, with a cutoff of 570 eV (around which the plane waves fade out), the Γ point alone, Gaussian smearing of 0.02 eV and a dipole correction. Each gas is one molecule in a box, at the same cutoff. Structures were converged on r²SCAN+rVV10's own forces, to 0.03 eV/Å unless a doubt says otherwise, by our optimiser, in which a learned potential only chooses the next point. Each energy is then a single point with a search for lower electronic states, magnetic ones included. The values in HSE06-D3(BJ), rev-vdW-DF2, RPBE and ωB97M-V are such single points on r²SCAN+rVV10's structures, and not those methods' own minima or saddles. RPBE has no dispersion term, so can put a state that dispersion binds, as it does a large adsorbed molecule, far too high.", "search": "Each changed surface was searched with the potential PET-MAD-S 1.6, learned from r²SCAN without spin, with D3(BJ) added, in 432 to 480 relaxations from random starts, short hot dynamics, ligands placed anew and hops of anions. Only forms in which every ligand is whole and bonded to the reacting atom, and no other metal atom has moved by over 1.6 Å, were counted. Those counts include a deeper search, from new starts and with more moves of anions, for the surface with 3 OCH₃ on its Hf atom and 3 F fewer, the surface with 4 OCH₃ on its Hf atom and 4 F fewer and the surface without its Hf atom and 4 F. The vacancy was also searched without the limit on moves, which gained 0.1 eV at most. Molecules' shapes and spins were searched with the learned potential OrbMol-v2. DFT relaxed the lowest one or few of each, and its own lowest is given. A lower form may exist.", "crystal": "The bulk crystal is HfF₄ in the space group C2/c, relaxed in r²SCAN+rVV10, with a 3×3×4 mesh of k-points."}, "known_errors": ["This sort missed our check against the temperatures at which chlorosilanes and TiCl₄ begin to etch fluoride powders, which tests only an order. Over 17 cases, the energy of an atom's whole removal from one flat face in r²SCAN+rVV10 put 28 of 38 like pairs (74%) in the measured order, where the mark was 75% and chance gives 50%. Those cases rest on seven slabs, and no other ligand or sort of surface was tested.", "A search with twice the effort and another seed led DFT to a form of one of the changed surfaces over 0.1 eV lower in 11 of 46 repeated cases (by up to 1.33 eV). Those repeats were made without any deeper search. On halides, slabs with 1.5 to 2.1 times the atoms changed 12 cases' energies by 0.076 eV on average (2.1% of their mean size), and by at most 0.22. VASP, on the same structures and where it found the same total moments, changed 26 cases' energies by 0.035 eV on average (1.3% of their mean size), and by at most 0.18. A finer k-mesh changed 24 cases' energies by 0.007 eV on average (0.2% of their mean size), and by at most 0.08.", "With two or more ligands on the atom, one search alone can miss a far lower form. ", "Molecules and crystals passed our check of the changes between like cases, against measured or tabulated enthalpies, which include the vibrations that these energies lack. r²SCAN+rVV10's mean errors, with their shares of the enthalpies' mean size, were 0.17 eV (5%) for 19 sublimations of halides, 0.10 eV (9%) for 13 gaseous dimers and adducts, 0.31 eV (33%) for 9 gas reactions that each exchange two to four F for Cl (half of it from InF₃ alone) and 0.33 eV (35%) for 4 reactions that form gaseous acetylacetonates. In the first two groups its values mostly lie above the enthalpies. On r²SCAN+rVV10's structures the four shares were 4, 8, 50 and 52% in HSE06-D3(BJ); 11, 10, 39 and 46% in rev-vdW-DF2; 43, 42, 41 and 53% in RPBE; 4, 5, 35 and 24% in ωB97M-V.", "Energies are electronic ones, extrapolated to no smearing, with no zero-point, thermal or entropy terms and no spin–orbit coupling. They hold for this slab and coverage, and the slab's size wasn't varied for this case.", "These are differences between minima. No barrier was calculated, nor any decomposition of the ligands, and each gas is the one written molecule, though some would condense or form larger ones."], "values": [{"quantity": "energy to take up the last ligand from its acid", "definition": "[the surface with 3 OCH₃ on its Hf atom and 3 F fewer] + CH₃OH → [the surface with 4 OCH₃ on its Hf atom and 4 F fewer] + HF", "eV": {"r²SCAN+rVV10": 0.45, "HSE06-D3(BJ)": 0.47, "rev-vdW-DF2": 0.44, "RPBE": 0.93, "ωB97M-V": 0.41}, "agreement": "The 4 methods with dispersion agree on the sign, and span 0.06 eV, or 13% of r²SCAN+rVV10's value. RPBE, without dispersion, has the same sign as r²SCAN+rVV10."}, {"quantity": "energy for the atom to leave with its ligands", "definition": "[the surface with 4 OCH₃ on its Hf atom and 4 F fewer] → [the surface without its Hf atom and 4 F] + Hf(OCH₃)₄", "eV": {"r²SCAN+rVV10": 3.82, "HSE06-D3(BJ)": 3.57, "rev-vdW-DF2": 3.17, "RPBE": 0.99, "ωB97M-V": 3.78}, "agreement": "The 4 methods with dispersion agree on the sign, and span 0.65 eV, or 17% of r²SCAN+rVV10's value. RPBE, without dispersion, has the same sign as r²SCAN+rVV10."}, {"quantity": "energy for the atom to leave as its plain halide", "definition": "[the starting surface] → [the surface without its Hf atom and 4 F] + HfF₄", "eV": {"r²SCAN+rVV10": 2.96, "HSE06-D3(BJ)": 2.79, "rev-vdW-DF2": 2.35, "RPBE": 1.16, "ωB97M-V": 2.95}, "agreement": "The 4 methods with dispersion agree on the sign, and span 0.61 eV, or 21% of r²SCAN+rVV10's value. RPBE, without dispersion, has the same sign as r²SCAN+rVV10."}, {"quantity": "energy of the whole removal from this site", "definition": "[the starting surface] + 4 CH₃OH → [the surface without its Hf atom and 4 F] + Hf(OCH₃)₄ + 4 HF", "eV": {"r²SCAN+rVV10": 4.84, "HSE06-D3(BJ)": 4.5, "rev-vdW-DF2": 4.13, "RPBE": 3.26, "ωB97M-V": 4.73}, "agreement": "The 4 methods with dispersion agree on the sign, and span 0.71 eV, or 15% of r²SCAN+rVV10's value. RPBE, without dispersion, has the same sign as r²SCAN+rVV10."}, {"quantity": "energy of the whole removal from the bulk crystal", "definition": "[one Hf atom's share of the bulk crystal] + 4 CH₃OH → Hf(OCH₃)₄ + 4 HF", "eV": {"r²SCAN+rVV10": 4.61, "HSE06-D3(BJ)": 4.08, "rev-vdW-DF2": 3.75, "RPBE": 2.59, "ωB97M-V": 4.55}, "agreement": "The 4 methods with dispersion agree on the sign, and span 0.86 eV, or 19% of r²SCAN+rVV10's value. RPBE, without dispersion, has the same sign as r²SCAN+rVV10."}, {"quantity": "energy to take up the last ligand from another reagent", "definition": "[the surface with 3 OCH₃ on its Hf atom and 3 F fewer] + Si(CH₃)₃(OCH₃) → [the surface with 4 OCH₃ on its Hf atom and 4 F fewer] + SiF(CH₃)₃", "eV": {"r²SCAN+rVV10": -0.09, "HSE06-D3(BJ)": -0.03, "rev-vdW-DF2": -0.06, "RPBE": 0.32, "ωB97M-V": -0.11}, "agreement": "The 4 methods with dispersion agree on the sign, and span 0.08 eV. RPBE, without dispersion, has the opposite sign to r²SCAN+rVV10."}, {"quantity": "energy of the whole removal from this site by that reagent", "definition": "[the starting surface] + 4 Si(CH₃)₃(OCH₃) → [the surface without its Hf atom and 4 F] + Hf(OCH₃)₄ + 4 SiF(CH₃)₃", "eV": {"r²SCAN+rVV10": 2.66, "HSE06-D3(BJ)": 2.46, "rev-vdW-DF2": 2.11, "RPBE": 0.8, "ωB97M-V": 2.67}, "agreement": "The 4 methods with dispersion agree on the sign, and span 0.56 eV, or 21% of r²SCAN+rVV10's value. RPBE, without dispersion, has the same sign as r²SCAN+rVV10."}], "notes": ["In the search for the surface with 4 OCH₃ on its Hf atom and 4 F fewer, the learned potential met a form 0.16 eV below its own lowest, in which a ligand was no longer bonded to the reacting atom, and which DFT didn't calculate. That form was passed over, so the state may be metastable."], "states": {"about": "All of these are r²SCAN+rVV10's, unless a key names another method. An atom's number is its place in the cell, and a bonded neighbour is any atom within about 1.3 times the sum of the covalent radii. A slab's gap and edges are those of the whole thin slab at its k-points, surface states and underside included, so they aren't the material's own. Where a molecule has no bound empty level, its LUMO is a state of its box. The dipole is the whole cell's, and is positive where its positive end is on top. Numbers differ from state to state. Positions are those of the reacting atom, its ligands and their bonded neighbours, or of the atoms around a vacancy, with the vacuum along +z.", "each": [{"state": "the starting surface", "formula": "Hf₃₉F₁₅₆", "bonded_neighbours_Å": {"Hf13": "F174 1.88, F175 1.88, F153 2.07, F76 2.08, F77 2.09, F82 2.13"}, "bonds_that_tie_it_to_the_surface_Å": {"Hf13": [2.07, 2.08, 2.09, 2.13]}, "bader_charges_e": {"Hf13": 2.89}, "gap_eV": {"r²SCAN+rVV10": 6.02, "HSE06-D3(BJ)": 7.61}, "band_edges_from_the_vacuum_eV": {"r²SCAN+rVV10": {"highest_filled": -10.51, "lowest_empty": -4.49}, "HSE06-D3(BJ)": {"highest_filled": -11.7, "lowest_empty": -4.09}}, "dipole_e_Å": -0.11, "positions_Å": "Hf13 6.33 10.29 19.48; F76 5.63 12.05 18.63; F77 7.32 10.35 17.64; F82 4.81 9.64 18.13; F153 6.89 8.31 19.21; F174 7.81 11.00 20.38; F175 5.08 10.06 20.86"}, {"state": "the surface with 3 OCH₃ on its Hf atom and 3 F fewer", "formula": "Hf₃₉C₃H₉O₃F₁₅₃", "other_starts_relaxed_by_dft_lie_higher_by_eV": [0.09, 0.09, 0.1], "bonded_neighbours_Å": {"Hf13": "O193 1.89, O203 1.89, O198 2.16, F77 2.12, F76 2.14, F172 2.15"}, "bonds_that_tie_it_to_the_surface_Å": {"Hf13": [2.12, 2.14, 2.15]}, "ligands'_bonds_to_metal_atoms_Å": ["OCH₃: O193–Hf13 1.89", "OCH₃: O198–Hf13 2.16, O198–Hf36 2.14", "OCH₃: O203–Hf13 1.89"], "rise_from_its_starting_place_Å": 0.02, "bader_charges_e": {"Hf13": 2.75, "O193": -1.22, "O198": -1.22, "O203": -1.23, "sum over the ligands": -1.8}, "gap_eV": {"r²SCAN+rVV10": 3.43, "HSE06-D3(BJ)": 4.65}, "dipole_e_Å": 0.64}, {"state": "the surface with 4 OCH₃ on its Hf atom and 4 F fewer", "formula": "Hf₃₉C₄H₁₂O₄F₁₅₂", "other_starts_relaxed_by_dft_lie_higher_by_eV": [0.0, 0.07, 0.07], "bonded_neighbours_Å": {"Hf13": "O207 1.89, O197 1.91, O192 2.19, O202 2.21, F76 2.10, F81 2.15, C193 2.86"}, "bonds_that_tie_it_to_the_surface_Å": {"Hf13": [2.1, 2.15]}, "ligands'_bonds_to_metal_atoms_Å": ["OCH₃: O192–Hf9 2.11, O192–Hf13 2.19", "OCH₃: O197–Hf13 1.91", "OCH₃: O202–Hf13 2.21, O202–Hf36 2.11", "OCH₃: O207–Hf13 1.89"], "rise_from_its_starting_place_Å": 0.02, "bader_charges_e": {"Hf13": 2.73, "O192": -1.22, "O197": -1.23, "O202": -1.22, "O207": -1.22, "sum over the ligands": -2.46}, "gap_eV": {"r²SCAN+rVV10": 3.44, "HSE06-D3(BJ)": 4.66}, "band_edges_from_the_vacuum_eV": {"r²SCAN+rVV10": {"highest_filled": -7.1, "lowest_empty": -3.66}, "HSE06-D3(BJ)": {"highest_filled": -7.91, "lowest_empty": -3.25}}, "dipole_e_Å": 0.71, "positions_Å": "Hf9 4.82 13.25 17.15; Hf13 6.34 10.29 19.50; Hf36 7.27 6.57 18.06; F76 7.26 10.32 17.61; F81 4.81 9.72 18.09; O192 5.53 12.21 18.84; C193 5.26 12.87 20.12; H194 4.18 12.95 20.27; H195 5.68 12.26 20.93; H196 5.73 13.84 20.14; O197 5.11 9.83 20.88; C198 3.99 9.12 21.36; H199 3.42 8.69 20.54; H200 4.32 8.31 22.02; H201 3.34 9.79 21.92; O202 7.08 8.22 19.36; C203 7.93 8.09 20.54; H204 8.06 7.04 20.79; H205 8.89 8.56 20.35; H206 7.43 8.58 21.38; O207 7.83 11.09 20.34; C208 8.95 11.89 20.60; H209 8.72 12.95 20.41; H210 9.26 11.79 21.64; H211 9.79 11.58 19.96"}, {"state": "CH₃OH", "formula": "CH₄O", "bonded_neighbours_Å": {"H1": "O2 0.96"}, "bader_charges_e": {"H1": 0.56, "O2": -1.11}}, {"state": "HF", "formula": "HF", "bonded_neighbours_Å": {"H1": "F2 0.92"}, "bader_charges_e": {"H1": 0.72, "F2": -0.72}}, {"state": "the surface without its Hf atom and 4 F", "formula": "Hf₃₈F₁₅₂", "other_starts_relaxed_by_dft_lie_higher_by_eV": [0.0, 0.03, 0.03, 0.12], "bonded_neighbours_Å": {"F170": "Hf32 2.03, Hf9 2.42", "F75": "Hf35 2.17, Hf11 2.18", "Hf9": "8 F at 1.87 to 2.57", "Hf35": "F174 1.87, F149 2.04, F161 2.04, F155 2.13, F139 2.15, F75 2.17, F152 2.21", "Hf32": "F170 2.03, F152 2.04, F79 2.04, F80 2.07, F73 2.10, F154 2.11, F142 2.14", "F149": "Hf35 2.04, Hf20 2.21", "Hf20": "8 F at 1.90 to 2.27"}, "gap_eV": {"r²SCAN+rVV10": 6.05, "HSE06-D3(BJ)": 7.62}, "dipole_e_Å": 0.03, "positions_Å": "Hf9 4.80 12.93 17.19; Hf20 10.87 8.55 17.15; Hf32 4.08 8.89 16.50; Hf35 7.25 6.85 17.81; F75 7.18 8.93 17.17; F149 9.14 7.55 18.10; F170 4.79 10.53 17.47"}, {"state": "Hf(OCH₃)₄", "formula": "HfC₄H₁₂O₄", "bonded_neighbours_Å": {"Hf1": "O17 1.92, O12 1.92, O7 1.92, O2 1.92"}, "bader_charges_e": {"Hf1": 2.65, "O2": -1.27, "O7": -1.27, "O12": -1.27, "O17": -1.27}, "homo_lumo_gap_eV": {"r²SCAN+rVV10": 6.07, "HSE06-D3(BJ)": 6.58}, "positions_Å": "Hf1 8.80 9.54 8.82; O2 7.81 7.98 8.30; C3 7.09 6.85 7.92; H4 6.53 6.44 8.77; H5 6.38 7.09 7.12; H6 7.77 6.07 7.55; O7 10.66 9.26 8.47; C8 12.02 9.06 8.22; H9 12.61 9.24 9.12; H10 12.20 8.03 7.89; H11 12.37 9.74 7.44; O12 8.18 11.05 7.82; C13 7.74 12.15 7.10; H14 8.55 12.58 6.51; H15 6.93 11.87 6.42; H16 7.36 12.93 7.78; O17 8.54 9.86 10.69; C18 8.35 10.10 12.05; H19 9.30 10.14 12.58; H20 7.83 11.05 12.20; H21 7.74 9.30 12.50"}, {"state": "HfF₄", "formula": "HfF₄", "bonded_neighbours_Å": {"Hf1": "F5 1.89, F2 1.89, F4 1.89, F3 1.89"}, "bader_charges_e": {"Hf1": 2.78, "F5": -0.69}}, {"state": "Si(CH₃)₃(OCH₃)", "formula": "SiC₄H₁₂O", "bonded_neighbours_Å": {"Si1": "O14 1.65, C6 1.86, C10 1.87, C2 1.87"}, "bader_charges_e": {"Si1": 3.05, "C10": -0.73, "O14": -1.42}}, {"state": "SiF(CH₃)₃", "formula": "SiC₃H₉F", "bonded_neighbours_Å": {"Si1": "F2 1.61, C11 1.86, C3 1.86, C7 1.86"}, "bader_charges_e": {"Si1": 3.06, "F2": -0.88, "C11": -0.75}}]}, "run_times": ["r²SCAN+rVV10 relaxation in our DFT code, with the learned potential PET-MAD choosing the steps, 19 runs (190 to 211 atoms): 114 to 1,720 s each on 16 vCPUs (AMD EPYC, Intel Xeon).", "r²SCAN+rVV10 single point in our DFT code, with a search for lower electronic states, 19 runs (190 to 211 atoms): 252 to 749 s each on 16 vCPUs (AMD EPYC, AMD EPYC 9755, Intel Xeon, Intel Xeon 6975P-C).", "search for low forms with the learned potential PET-MAD and D3(BJ), 12 runs (190 to 211 atoms): 3,165 to 8,924 s each on 16 vCPUs (AMD EPYC, Intel Xeon).", "rev-vdW-DF2 single point in our DFT code, with a search for lower electronic states, 5 runs (190 to 211 atoms): 109 to 300 s each on 16 vCPUs (AMD EPYC, AMD EPYC 9755, Intel Xeon).", "RPBE single point in our DFT code, with a search for lower electronic states, 5 runs (190 to 211 atoms): 140 to 256 s each on 16 vCPUs (AMD EPYC 9755, Intel Xeon).", "HSE06-D3(BJ) single point in our DFT code, with a search for lower electronic states (195 atoms): 31 s on one H200.", "ωB97M-V single point in our DFT code, with a search for lower electronic states (195 atoms): 111 s on one H200.", "HSE06-D3(BJ) single point in our DFT code, with a search for lower electronic states, 4 runs (190 to 211 atoms): 33 to 43 s each on one H100.", "ωB97M-V single point in our DFT code, with a search for lower electronic states, 4 runs (190 to 211 atoms): 108 to 152 s each on one H100.", "search for a molecule's low forms with the learned potential OrbMol-v2, 6 runs (2 to 21 atoms): 9 to 42 s each on 8 vCPUs (AMD EPYC, Intel Xeon).", "r²SCAN+rVV10 relaxation of a molecule in our DFT code, with the learned potential OrbMol-v2 choosing the steps, 6 runs (2 to 21 atoms): 12 to 70 s each on 16 vCPUs (AMD EPYC).", "r²SCAN+rVV10 single point of a molecule in our DFT code, with a search for lower electronic states, 5 runs (2 to 18 atoms): 32 to 57 s each on 8 vCPUs (AMD EPYC).", "rev-vdW-DF2 single point of a molecule in our DFT code, with a search for lower electronic states, 5 runs (2 to 18 atoms): 18 to 36 s each on 8 vCPUs (AMD EPYC).", "RPBE single point of a molecule in our DFT code, with a search for lower electronic states, 5 runs (2 to 18 atoms): 9 to 18 s each on 8 vCPUs (AMD EPYC).", "HSE06-D3(BJ) single point of a molecule in our DFT code, with a search for lower electronic states, 3 runs (2 to 14 atoms): 19 to 38 s each on 8 vCPUs (AMD EPYC).", "ωB97M-V single point of a molecule in our DFT code, with a search for lower electronic states, 2 runs (2 to 6 atoms): 66 to 80 s each on 8 vCPUs (AMD EPYC).", "r²SCAN+rVV10 single point of a molecule in our DFT code, with a search for lower electronic states (21 atoms): 75 s on 16 vCPUs (AMD EPYC).", "rev-vdW-DF2 single point of a molecule in our DFT code, with a search for lower electronic states (21 atoms): 28 s on 16 vCPUs (AMD EPYC).", "RPBE single point of a molecule in our DFT code, with a search for lower electronic states (21 atoms): 20 s on 16 vCPUs (AMD EPYC).", "HSE06-D3(BJ) single point of a molecule in our DFT code, with a search for lower electronic states, 3 runs (5 to 21 atoms): 10 to 11 s each on one H200.", "ωB97M-V single point of a molecule in our DFT code, with a search for lower electronic states, 3 runs (14 to 21 atoms): 18 to 30 s each on one H200.", "ωB97M-V single point of a molecule in our DFT code, with a search for lower electronic states (5 atoms): 17 s on one H100.", "a run of our DFT code that needed more memory (14 atoms): 55 s on 8 vCPUs (AMD EPYC).", "r²SCAN+rVV10 single point of the bulk crystal in our DFT code, with a search for lower electronic states (30 atoms): 32 s on 16 vCPUs (AMD EPYC).", "rev-vdW-DF2 single point of the bulk crystal in our DFT code, with a search for lower electronic states (30 atoms): 13 s on 16 vCPUs (AMD EPYC).", "RPBE single point of the bulk crystal in our DFT code, with a search for lower electronic states (30 atoms): 12 s on 16 vCPUs (AMD EPYC).", "HSE06-D3(BJ) single point of the bulk crystal in our DFT code, with a search for lower electronic states (30 atoms): 26 s on one H200.", "ωB97M-V single point of the bulk crystal in our DFT code, with a search for lower electronic states (30 atoms): 43 s on one H200."]}